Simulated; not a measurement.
{"formula": "BaO3", "space_group": "Aea2", "property": "Bader charges", "method": {"name": "r²SCAN, with Bader's analysis of the density", "program": "our DFT code", "known_error": "In our tests on over 100 crystals, our DFT code's and VASP's mean charges of an element differed by 0.01 e in the median, and by about 0.3 e at most, in perchlorates, where our DFT code's match a calculation with all the electrons."}, "notes": ["Sites are numbered by element in the order of the structure's list, and are given only where an element's atoms differ by 0.05 e or more.", "A Bader charge is not an oxidation state: in a salt it's usually smaller, and in an alloy it also counts how the atoms share the space.", "Our own script averages the atoms' charges, and gives any maximum of the density on a bond between two like atoms of a non-metal or metalloid to those atoms.", "The remaining notes are on the crystal's structure and ground state.", "The gap in r²SCAN is typically 20 to 30% too narrow, by our tests."], "structure": {"cell": {"a": 5.863, "b": 7.225, "c": 6.33}, "sites": [["Ba", "4a", 0, 0, 0], ["O", "4a", 0, 0, 0.4721], ["O", "8b", 0.093, 0.1436, 0.6061]], "relaxed_in": "r²SCAN", "starting_structure": "a calculated one from the Open Quantum Materials Database"}, "values": {"mean_charges_e": {"Ba": 1.64, "O": -0.55}, "charges_of_unlike_sites_e": {"O1": -0.25, "O2": -0.69}, "mean_basin_volumes_Å3": {"Ba": 24.8, "O": 14.1}}, "ground_state": {"method": "r²SCAN", "program": "our DFT code", "energy_above_hull_meV_per_atom": 103, "magnetic_order": "none"}, "run_times": {"this_property": ["Our DFT code, r²SCAN single point with Bader charges (8 atoms, 288 k-points): 9 s on 4 vCPUs (AMD EPYC)."]}}